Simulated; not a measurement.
{"series": "Ions by the loss of Me from GeMe₄₋ₙ(NH2)ₙ, in the gas", "what_changes": "the number of Me ligands that NH2 replaces, n", "about": "These values are gathered from the members' own records, and the series may have further members that aren't given here. A pair of members is compared in the methods that have both. The methods disagree on it if two put it in opposite orders, each by more than any stated margin, and it's otherwise too close to tell if one is within that margin. Signs are counted likewise. A percentage is null where the mean size is within the margin. Agreement between methods doesn't show that they're right.", "quantities": [{"quantity": "the threshold at 0 K of dissociative attachment, with the electron on what is lost, in eV", "methods_and_checks": ["A threshold is the least energy that an electron has to bring for the parts at rest, with no barrier or resonance calculated, and a negative one means that the step gives out energy. Single points in PySCF, in a triple-zeta basis with diffuse functions (quadruple zeta for CCSD(T)), on ωB97X-D3(BJ) structures, with a shared spin–orbit shift and, unless the value is vertical, zero-point energy. A member may never have been made. Each ion has the lowest form that any start reached. Other isomers weren't searched for, and may lie lower. Thresholds of attachment aren't checked against measurements."], "members": [{"member": "e⁻ + GeMe4 → GeMe3 + CH3⁻", "ωB97M-V": 3.39, "PBE0-D3(BJ)": 3.42, "r²SCAN-D4": 3.3, "B2GP-PLYP-D3(BJ)": 3.45, "CCSD(T)": 3.43}, {"member": "e⁻ + GeMe3(NH2) → GeMe2(NH2) + CH3⁻", "ωB97M-V": 3.27, "PBE0-D3(BJ)": 3.29, "r²SCAN-D4": 3.15, "B2GP-PLYP-D3(BJ)": 3.33, "CCSD(T)": 3.33}, {"member": "e⁻ + GeMe2(NH2)2 → GeMe(NH2)2 + CH3⁻", "ωB97M-V": 3.28, "PBE0-D3(BJ)": 3.29, "r²SCAN-D4": 3.13, "B2GP-PLYP-D3(BJ)": 3.34, "CCSD(T)": 3.34}, {"member": "e⁻ + GeMe(NH2)3 → Ge(NH2)3 + CH3⁻", "ωB97M-V": 3.28, "PBE0-D3(BJ)": 3.28, "r²SCAN-D4": 3.11, "B2GP-PLYP-D3(BJ)": 3.34, "CCSD(T)": 3.35}], "agreement": {"margin": 0.05, "all methods": {"on_each_member's_sign": {"agree": 4, "disagree": 0}, "on_each_pair's_order": {"agree": 3, "disagree": 0, "too_close_to_tell": 3}}, "PBE0-D3(BJ) against ωB97M-V": {"on_each_member's_sign": {"agree": 4, "disagree": 0}, "on_each_pair's_order": {"agree": 3, "disagree": 0, "too_close_to_tell": 3}, "mean_difference": 0.015, "mean_absolute_difference_as_percent_of_the_mean_size": 0.5, "mean_absolute_difference_in_changes_between_members_as_percent_of_their_mean_size": 27.8}, "r²SCAN-D4 against ωB97M-V": {"on_each_member's_sign": {"agree": 4, "disagree": 0}, "on_each_pair's_order": {"agree": 3, "disagree": 0, "too_close_to_tell": 3}, "mean_difference": -0.133, "mean_absolute_difference_as_percent_of_the_mean_size": 4.0, "mean_absolute_difference_in_changes_between_members_as_percent_of_their_mean_size": 75.0}, "B2GP-PLYP-D3(BJ) against ωB97M-V": {"on_each_member's_sign": {"agree": 4, "disagree": 0}, "on_each_pair's_order": {"agree": 3, "disagree": 0, "too_close_to_tell": 3}, "mean_difference": 0.06, "mean_absolute_difference_as_percent_of_the_mean_size": 1.8, "mean_absolute_difference_in_changes_between_members_as_percent_of_their_mean_size": 0.0}, "CCSD(T) against ωB97M-V": {"on_each_member's_sign": {"agree": 4, "disagree": 0}, "on_each_pair's_order": {"agree": 3, "disagree": 0, "too_close_to_tell": 3}, "mean_difference": 0.0575, "mean_absolute_difference_as_percent_of_the_mean_size": 1.7, "mean_absolute_difference_in_changes_between_members_as_percent_of_their_mean_size": 25.0}}}, {"quantity": "the threshold at 0 K of dissociative ionisation, in eV", "methods_and_checks": ["A threshold is the least energy that an electron has to bring for the parts at rest, with no barrier or resonance calculated, and a negative one means that the step gives out energy. Single points in PySCF, in a triple-zeta basis with diffuse functions (quadruple zeta for CCSD(T)), on ωB97X-D3(BJ) structures, with a shared spin–orbit shift and, unless the value is vertical, zero-point energy. A member may never have been made. Each ion has the lowest form that any start reached. Other isomers weren't searched for, and may lie lower. The check that follows covers only the members that are marked as within it. On 16 measured thresholds of dissociative ionisation (of halomethanes, three hydrides and three carbonyls), ωB97M-V is off by a mean of 0.25 eV (2.1%), which passes the limit of 3% that was set beforehand, as do its trends."], "members": [{"member": "e⁻ + GeMe4 → GeMe3⁺ + CH3 + 2 e⁻", "ωB97M-V": 9.68, "PBE0-D3(BJ)": 9.61, "r²SCAN-D4": 9.53, "B2GP-PLYP-D3(BJ)": 9.65, "CCSD(T)": 9.81}, {"member": "e⁻ + GeMe3(NH2) → GeMe2(NH2)⁺ + CH3 + 2 e⁻", "ωB97M-V": 9.24, "PBE0-D3(BJ)": 9.17, "r²SCAN-D4": 9.07, "B2GP-PLYP-D3(BJ)": 9.19, "CCSD(T)": 9.33}, {"member": "e⁻ + GeMe2(NH2)2 → GeMe(NH2)2⁺ + CH3 + 2 e⁻", "ωB97M-V": 9.18, "PBE0-D3(BJ)": 9.11, "r²SCAN-D4": 9.0, "B2GP-PLYP-D3(BJ)": 9.12, "CCSD(T)": 9.25}, {"member": "e⁻ + GeMe(NH2)3 → Ge(NH2)3⁺ + CH3 + 2 e⁻", "ωB97M-V": 9.36, "PBE0-D3(BJ)": 9.28, "r²SCAN-D4": 9.19, "B2GP-PLYP-D3(BJ)": 9.3, "CCSD(T)": 9.41}], "agreement": {"margin": 0.05, "all methods": {"on_each_member's_sign": {"agree": 4, "disagree": 0}, "on_each_pair's_order": {"agree": 6, "disagree": 0}}, "PBE0-D3(BJ) against ωB97M-V": {"on_each_member's_sign": {"agree": 4, "disagree": 0}, "on_each_pair's_order": {"agree": 6, "disagree": 0}, "mean_difference": -0.0725, "mean_absolute_difference_as_percent_of_the_mean_size": 0.8, "mean_absolute_difference_in_changes_between_members_as_percent_of_their_mean_size": 1.9}, "r²SCAN-D4 against ωB97M-V": {"on_each_member's_sign": {"agree": 4, "disagree": 0}, "on_each_pair's_order": {"agree": 6, "disagree": 0}, "mean_difference": -0.167, "mean_absolute_difference_as_percent_of_the_mean_size": 1.8, "mean_absolute_difference_in_changes_between_members_as_percent_of_their_mean_size": 5.6}, "B2GP-PLYP-D3(BJ) against ωB97M-V": {"on_each_member's_sign": {"agree": 4, "disagree": 0}, "on_each_pair's_order": {"agree": 6, "disagree": 0}, "mean_difference": -0.05, "mean_absolute_difference_as_percent_of_the_mean_size": 0.5, "mean_absolute_difference_in_changes_between_members_as_percent_of_their_mean_size": 6.2}, "CCSD(T) against ωB97M-V": {"on_each_member's_sign": {"agree": 4, "disagree": 0}, "on_each_pair's_order": {"agree": 6, "disagree": 0}, "mean_difference": 0.085, "mean_absolute_difference_as_percent_of_the_mean_size": 0.9, "mean_absolute_difference_in_changes_between_members_as_percent_of_their_mean_size": 16.0}}}, {"quantity": "the threshold at 0 K of dissociative attachment, with the electron on what remains, in eV", "methods_and_checks": ["A threshold is the least energy that an electron has to bring for the parts at rest, with no barrier or resonance calculated, and a negative one means that the step gives out energy. Single points in PySCF, in a triple-zeta basis with diffuse functions (quadruple zeta for CCSD(T)), on ωB97X-D3(BJ) structures, with a shared spin–orbit shift and, unless the value is vertical, zero-point energy. A member may never have been made. Each ion has the lowest form that any start reached. Other isomers weren't searched for, and may lie lower. Thresholds of attachment aren't checked against measurements."], "members": [{"member": "e⁻ + GeMe4 → GeMe3⁻ + CH3", "ωB97M-V": 2.22, "PBE0-D3(BJ)": 2.24, "r²SCAN-D4": 2.04, "B2GP-PLYP-D3(BJ)": 2.24, "CCSD(T)": 2.22}, {"member": "e⁻ + GeMe3(NH2) → GeMe2(NH2)⁻ + CH3", "ωB97M-V": 2.09, "PBE0-D3(BJ)": 2.12, "r²SCAN-D4": 1.91, "B2GP-PLYP-D3(BJ)": 2.11, "CCSD(T)": 2.1}, {"member": "e⁻ + GeMe2(NH2)2 → GeMe(NH2)2⁻ + CH3", "ωB97M-V": 1.93, "PBE0-D3(BJ)": 1.98, "r²SCAN-D4": 1.77, "B2GP-PLYP-D3(BJ)": 1.96, "CCSD(T)": 1.96}, {"member": "e⁻ + GeMe(NH2)3 → Ge(NH2)3⁻ + CH3", "ωB97M-V": 1.79, "PBE0-D3(BJ)": 1.83, "r²SCAN-D4": 1.62, "B2GP-PLYP-D3(BJ)": 1.83, "CCSD(T)": 1.84}], "agreement": {"margin": 0.05, "all methods": {"on_each_member's_sign": {"agree": 4, "disagree": 0}, "on_each_pair's_order": {"agree": 6, "disagree": 0}}, "PBE0-D3(BJ) against ωB97M-V": {"on_each_member's_sign": {"agree": 4, "disagree": 0}, "on_each_pair's_order": {"agree": 6, "disagree": 0}, "mean_difference": 0.035, "mean_absolute_difference_as_percent_of_the_mean_size": 1.7, "mean_absolute_difference_in_changes_between_members_as_percent_of_their_mean_size": 6.9}, "r²SCAN-D4 against ωB97M-V": {"on_each_member's_sign": {"agree": 4, "disagree": 0}, "on_each_pair's_order": {"agree": 6, "disagree": 0}, "mean_difference": -0.172, "mean_absolute_difference_as_percent_of_the_mean_size": 8.6, "mean_absolute_difference_in_changes_between_members_as_percent_of_their_mean_size": 4.8}, "B2GP-PLYP-D3(BJ) against ωB97M-V": {"on_each_member's_sign": {"agree": 4, "disagree": 0}, "on_each_pair's_order": {"agree": 6, "disagree": 0}, "mean_difference": 0.0275, "mean_absolute_difference_as_percent_of_the_mean_size": 1.4, "mean_absolute_difference_in_changes_between_members_as_percent_of_their_mean_size": 4.8}, "CCSD(T) against ωB97M-V": {"on_each_member's_sign": {"agree": 4, "disagree": 0}, "on_each_pair's_order": {"agree": 6, "disagree": 0}, "mean_difference": 0.0225, "mean_absolute_difference_as_percent_of_the_mean_size": 1.1, "mean_absolute_difference_in_changes_between_members_as_percent_of_their_mean_size": 11.7}}}]}